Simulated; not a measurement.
{"formula": "Cs2PdAuO4", "space_group": "Amm2", "property": "magnetic ground state among collinear orders", "method": {"name": "r²SCAN", "program": "dft", "known_error": "On insulators without a U in our tests, it told rightly whether a magnet has a net moment or is an antiferromagnet in 124 of 135, missed measured ordered moments by 0.4 μB on average, and gave an order to 9 of 22 that really have none. Its competing phases and elements may have used any of our builds. Put on one zero, their energies agreed within 0.13 meV per atom in nine of ten, but about one magnetic run in fifty ended in another state."}, "notes": ["The moments are spins alone, and a site's is that within a sphere whose radius is about 0.4 of its atom's shortest bond.", "A label such as O1 counts that element's sites, in the structure's order.", "The values with spin–orbit coupling rest on a further run, with no atom moved and the spins started along c. All the others leave it out."], "caution": "Some of these results are doubtful; see the notes after them.", "values": {"magnetic_order": "ferromagnetic", "kind_of_order_is_decided_in_this_method": false, "net_moment_μB_per_formula_unit": 1.0, "magnetisation_T": 0.06, "site_moments_μB": {"Pd": 0.33, "Au": 0.06, "O1": [0.21, 0.04], "O2": [0.21, 0.05]}, "with_spin_orbit": {"sizes_of_spin_moments_μB": {"Pd": 0.32, "O": {"from": 0.05, "to": 0.21}}, "net_spin_moment_μB_per_formula_unit": 0.99}, "without_it_on_the_same_k_points": {"sizes_of_spin_moments_μB": {"Pd": 0.33, "O": {"from": 0.04, "to": 0.21}}, "net_spin_moment_μB_per_formula_unit": 1.0}, "list_of_orders": [{"order": "spins opposed in all of the Pd–Pd pairs at 5.20 Å, none at 5.99 Å and half at 6.79 Å", "energy_meV_per_magnetic_atom": -2.4}, {"order": "spins opposed in none of the Pd–Pd pairs at 5.20 Å, none at 5.99 Å and all at 6.79 Å", "energy_meV_per_magnetic_atom": -0.2}, {"order": "parallel spins", "energy_meV_per_magnetic_atom": 0}, {"order": "spins opposed in all of the Pd–Pd pairs at 5.20 Å, half at 5.99 Å and half at 6.79 Å", "energy_meV_per_magnetic_atom": 22}]}, "structure": {"cell": {"a": 5.987, "b": 5.199, "c": 12.549}, "sites": [["Cs", "2a", 0, 0, 0], ["Cs", "2b", 0.5, 0, 0.3825], ["Pd", "2a", 0, 0, 0.693], ["Au", "2b", 0.5, 0, 0.6887], ["O", "4c", 0.2448, 0, 0.5867], ["O", "4c", 0.2535, 0, 0.795]], "relaxed_in": "r²SCAN", "starting_structure": "a calculated one from the Open Quantum Materials Database"}, "ground_state": {"method": "r²SCAN", "program": "dft", "energy_above_hull_meV_per_atom": 27}, "notes_on_the_results": {"notes": ["By their coarse meshes of k-points, the list's energies can be several meV off.", "The magnetic order is undecided, since an order that lay near or below parallel spins in rougher runs has no final run on this structure. The values are for the lowest that has one.", "This is the lowest state found from nine collinear starts. The list's distances and energies, per Pd, are from rougher runs with fewer k-points, on the structure to which parallel spins first relaxed. With the two compared states relaxed and with the full k-points, the best other state (spins opposed in all of the pairs at 5.20 Å, half at 5.99 Å and half at 6.79 Å) lies 1.7 meV per Pd higher. The list leaves out further states, from +81 up.", "Parallel spins gain 12.0 meV per Pd by a distortion that changes the crystal's symmetry, to which an opposed order led.", "A distortion to a lower symmetry shifts atoms by up to 0.05 Å, which is averaged out in the structure that is given. Before that averaging, Pd has 4 O (1 at 1.94, 1 at 1.95 and 2 at 2.02 Å).", "Another order, which lay 2.4 meV per Pd below parallel spins in the rougher runs, has no final run on this state's structure. So their lead may be smaller.", "Without a U, the gap in r²SCAN of a compound with moments on an open d shell can be several times too narrow."]}}